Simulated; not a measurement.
{"formula": "Ru2TaSn", "space_group": "I4/mmm", "property": "a calculation that gave no result", "of": {"calculation": "magnetocrystalline anisotropy", "settings": {"functional": "r2SCAN", "self-consistent": false}}, "method": {"name": "magnetocrystalline anisotropy, for the crystal as relaxed in r²SCAN", "program": "dft"}, "notes": ["The remaining notes are on the crystal's structure and ground state.", "The magnetic orders were compared without spin–orbit coupling, which is strong on Ru, and can change which is lowest.", "r²SCAN can give a metal moments that are too large, or that the real one lacks, and can choose the wrong order."], "caution": "The crystal's structure or ground state is in some doubt; see the notes after the results.", "structure": {"cell": {"a": 4.567, "c": 6.159}, "sites": [["Ru", "4d", 0, 0.5, 0.25], ["Ta", "2a", 0, 0, 0], ["Sn", "2b", 0, 0, 0.5]], "relaxed_in": "r²SCAN", "starting_structure": "a calculated one from the Open Quantum Materials Database"}, "ground_state": {"method": "r²SCAN", "program": "dft", "energy_above_hull_meV_per_atom": 26, "magnetic_order": "antiferromagnetic", "kind_of_order_is_decided_in_this_method": false}, "notes_on_the_results": {"notes": ["The anisotropy is not settled, since the spins' response to spin–orbit coupling could not be solved.", "The remaining notes are on the crystal's structure and ground state.", "The crystal's relaxation began in space group Fm-3m with 4 atoms in the primitive cell, and didn't keep that symmetry.", "The crystal lies 26 meV per atom above another structure of this formula, one from OQMD in space group I4/mmm too, with much the same sites.", "The magnetic order is undecided, since the lowest states are too close to rank with confidence."]}, "run_times": {"this_calculation": ["r²SCAN single point with force-theorem magnetic anisotropy, stopped by an error (8 atoms, 384 k-points, spin-polarised): 16 s on 16 vCPUs (AMD EPYC)."]}}